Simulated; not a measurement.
{"formula": "CaY5Se6", "space_group": "C2/m", "property": "electric field gradients and quadrupole couplings", "method": {"name": "r²SCAN", "program": "dft", "known_error": "In our tests on 74 crystals, 83 quadrupole couplings of various elements lay typically 10% from the measured ones, and within 25% four times in five, though small ones can be far off."}, "notes": ["The gradients are for atoms at rest. Vzz is the tensor's principal value of largest size. A coupling is the size of eQVzz/h, for the isotope's tabulated quadrupole moment Q (Stone, IAEA, INDC(NDS)-0833, 2021). A site's number counts its element's sites in the structure's order."], "caution": "Some of these results are doubtful; see the notes after them.", "structure": {"cell": {"a": 7.053, "b": 12.279, "c": 7.084, "beta": 109.46}, "sites": [["Ca", "2a", 0, 0, 0], ["Y", "2d", 0, 0.5, 0.5], ["Y", "4g", 0, 0.3325, 0], ["Y", "4h", 0, 0.1656, 0.5], ["Se", "4i", 0.2507, 0, 0.752], ["Se", "8j", 0.2495, 0.3335, 0.7485]], "relaxed_in": "r²SCAN", "starting_structure": "a calculated one from the Alexandria database"}, "values": {"sites": {"Ca": {"Vzz_1e21_V_per_m2": -0.22, "asymmetry": 0.09, "Vzz_axis": "towards a neighbouring Se", "isotope": "43Ca", "quadrupole_coupling_size_MHz": 0.216, "highest_NQR_line_MHz": 0.046}, "Y1": {"Vzz_1e21_V_per_m2": -0.9, "asymmetry": 0.27}, "Y2": {"Vzz_1e21_V_per_m2": 0.13, "asymmetry": 0.07}, "Y3": {"Vzz_1e21_V_per_m2": 0.25, "asymmetry": 0.15}, "Se1": {"Vzz_1e21_V_per_m2": -1.75, "asymmetry": 0.39}, "Se2": {"Vzz_1e21_V_per_m2": -1.41, "asymmetry": 0.11}}}, "ground_state": {"method": "r²SCAN", "program": "dft", "energy_above_hull_meV_per_atom": 10, "magnetic_order": "none"}, "notes_on_the_results": {"notes": ["At Y1, Y2, Y3, Se1 and Se2, a coarser mesh of k-points may change the gradient by up to a quarter, or by 0.04 × 10²¹ V/m² where it is small."]}, "run_times": {"this_property": ["r²SCAN single point with electric field gradients, 2 runs (12 atoms): 11 s (288 k-points) and 24 s (9×9×9 k-mesh) on 16 vCPUs (AMD EPYC)."]}}